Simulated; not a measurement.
{"material": "amorphous Zn₃₄In₃₀Zr₂₅Ga₁₁ oxide", "nominal_atomic_percent": {"Ga": 4.48, "In": 12.22, "O": 59.27, "Zn": 13.85, "Zr": 10.18}, "how_its_cells_were_made": "The learned potential PET-MAD-S 1.6 cooled 6 melts of about 100 atoms (starting temperature 3600 to 4200 K) at 80 to 270 K/ps, with its pressure corrected to DFT's, to 45% of their starting temperature, and then to 300 K in a few ps. VASP, in r²SCAN+rVV10 without spin, then relaxed each glass's atoms and volume at 0 K. Springs kept the hot anions from pairing. So fast a quench leaves more disorder than a real glass has, and the composition may really crystallise or unmix.", "cells": 6, "density": {"method": "The volume that VASP's r²SCAN+rVV10 gave after the learned potential's quench.", "known_error": "It was 4% from the measured density (root mean square) in 45 oxide glasses and dense films.", "g_per_cm3": 5.91}, "thermal_conductivity": {"method": "Calculated by the harmonic theory of Allen and Feldman, in r²SCAN+rVV10 without spin, by our plane-wave PAW DFT code. That relaxed each cell's atoms again at its volume, to 0.003 eV/Å, and found its force constants by perturbation theory, at 500 eV and Γ. They were interpolated to 4×4×4 wavevectors, with the long-ranged forces of the Born charges. A mode's diffusivity sums its couplings to the others by the heat flux, and we gave that sum's delta function a Gaussian's standard deviation of 0.95 to 1.1 meV, which is four spacings of the lower half of the modes. The modes have Bose–Einstein statistics, and the structure is frozen at every temperature. Anharmonicity, the long free paths of sound waves, any electrons' heat and a film's interfaces are left out.", "known_error": "It usually reads low, and it failed its check on films. For about 55 bulk oxide glasses at room temperature, it gave a median 0.8 of the measured value, and 0.65 to 1.1 for eight in ten. About a quarter of those were measured as diffusivities, which we multiplied by our own heat capacities. For 19 oxide and nitride films the median was 0.8 too, but that range was 0.5 to 1.6, and it predicted the changes between one laboratory's films no better than assuming none. In–Zn and In–Ga–Zn oxides read 0.45 to 0.75, and no oxide of Hf or Zr could be checked. Other temperatures are nearly unchecked, and the cold values can be much lower still, as Si₃N₄'s was at 100 K.", "numerical_tests": "In tests on three to fourteen oxide cells each, other k-points, a higher cutoff or HSE06 moved the value at 300 K by under 2%. Twice the atoms moved Al₂O₃'s by 2%, and SiO₂'s by −1 ± 8%. VASP's force constants, with our own sum, agreed within 3% in two cells.", "cautions": ["Some of these results are doubtful; see the notes after them."], "at_300_k_w_per_m_k": 0.853, "its_standard_error_over_the_cells": 0.02, "by_cell_at_300_k_w_per_m_k": {"1": 0.846, "2": 0.815, "3": 0.924, "4": 0.846, "5": 0.863, "6": 0.821}, "thermal_diffusivity_at_300_k_mm2_per_s": 0.331, "by_temperature_w_per_m_k": {"100 K": 0.467, "150 K": 0.623, "200 K": 0.73, "250 K": 0.803, "300 K": 0.853, "400 K": 0.913, "500 K": 0.946, "600 K": 0.965}, "notes_on_the_results": {"cautions": ["In cell 2, some interpolated modes away from Γ are imaginary, and are left out."]}}, "minimum_thermal_conductivity": {"method": "Cahill and Pohl's formula, for comparison, with the speeds of sound from Voigt's averages of VASP's r²SCAN+rVV10 elastic constants. For those a learned potential proposed how the ions follow a strain.", "known_error": "For about 75 oxides and nitrides, the value at 300 K was a median 1.0 times the measured one, and 0.7 to 1.6 for eight in ten. Such cells' Young's moduli average about a fifth under the measured ones, so the speeds are probably a tenth low.", "longitudinal_and_transverse_speeds_km_per_s": [5.37, 2.63], "at_300_k_w_per_m_k": 0.96, "at_high_temperature_w_per_m_k": 1.1}, "thermodynamics": {"method": "Our harmonic sums over the same r²SCAN+rVV10 modes of our DFT code, at constant volume.", "known_error": "They weren't checked against measurements. They leave out anharmonicity, expansion, the glass transition and the configurational entropy.", "heat_capacity_j_per_g_k": {"100 K": 0.194, "150 K": 0.284, "200 K": 0.352, "250 K": 0.401, "300 K": 0.436, "400 K": 0.479, "500 K": 0.503, "600 K": 0.518}, "vibrational_entropy_at_300_k_j_per_k_and_mole_of_atoms": 21.6, "zero_point_energy_mev_per_atom": 62.3}, "vibrations": {"method": "Our sums over the same harmonic r²SCAN+rVV10 modes and Allen–Feldman diffusivities of our DFT code, with the cells pooled. A participation ratio is 1 where all atoms share a mode's energy equally.", "known_error": "They weren't checked against measurements. In four cells of various glasses, VASP's wavenumbers agreed within about 5 cm⁻¹ (root mean square). So small a cell describes the lowest band poorly, and overstates a localised mode's participation ratio.", "columns": ["per cent of the modes", "their mean diffusivity in mm²/s", "per cent of the conductivity at 300 K", "their mean participation ratio at Γ", "per cent of the infrared intensity at Γ, by the Born charges of every cell"], "by_wavenumber_per_cm": {"0 to 50": [1.7, 0.886, 5.9, 0.19, 0.3], "50 to 100": [8.9, 0.471, 16.0, 0.28, 1.1], "100 to 150": [11.9, 0.41, 18.3, 0.32, 2.1], "150 to 200": [9.7, 0.398, 14.0, 0.38, 3.9], "200 to 250": [8.9, 0.32, 9.9, 0.39, 5.7], "250 to 300": [7.7, 0.254, 6.6, 0.39, 8.3], "300 to 350": [7.4, 0.243, 5.7, 0.35, 12.3], "350 to 400": [7.0, 0.261, 5.4, 0.29, 17.6], "400 to 450": [6.6, 0.266, 4.8, 0.29, 16.1], "450 to 500": [6.5, 0.25, 4.1, 0.27, 8.7], "500 to 550": [6.0, 0.235, 3.3, 0.27, 7.0], "550 to 600": [5.3, 0.224, 2.5, 0.22, 7.0], "600 to 650": [4.6, 0.205, 1.8, 0.19, 3.8], "650 to 700": [3.7, 0.178, 1.1, 0.15, 2.9], "700 to 750": [2.7, 0.119, 0.5, 0.09, 1.8], "750 to 800": [0.9, 0.061, 0.1, 0.05, 0.8], "800 to 850": [0.3, 0.047, 0.0, 0.02, 0.4]}}, "dielectric_response": {"method": "Perturbation theory in r²SCAN+rVV10 by our DFT code, on a shifted 2×2×2 mesh, with the ions' part from the harmonic modes at Γ. One soft mode can dominate that part in a cell, so these are medians over every cell.", "known_error": "These weren't themselves checked against measurements. In 356 oxide cells both constants were a median 2% above those of a method in VASP, whose static constant erred by about 25% against measured oxides. That one was 1.6 to 1.8 times too high for five of nine films with much La or Zr, and only 0.4 to 0.6 of the four highest measured constants, those of Nb₂O₅, SrTa₂O₆, LaLuO₃ and a bismuth borate.", "electronic_dielectric_constant": 4.29, "static_dielectric_constant": 18.0, "mean_born_charges_e": {"Ga": 2.98, "In": 3.3, "O": -2.26, "Zn": 2.14, "Zr": 4.98}}, "notes_on_the_results": {"remarks": ["2 of the 6 melts showed Bragg peaks at first, and ended amorphous only when cooled again, faster."]}, "run_times": ["r²SCAN+rVV10 relaxation, perturbation theory with a field and Allen–Feldman sums in our DFT code, 6 runs (96 to 103 atoms): 533 to 775 s each on 16 vCPUs (AMD EPYC)."]}